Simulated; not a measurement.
{"formula": "RbRuBrCl6", "space_group": "P1", "property": "Bader charges", "method": {"name": "r²SCAN+rVV10, with Bader's analysis of the density", "program": "our DFT code", "known_error": "In our tests on over 100 crystals, our DFT code's and VASP's mean charges of an element differed by 0.01 e in the median, and by about 0.3 e at most, in perchlorates, where our DFT code's match a calculation with all the electrons."}, "notes": ["Sites are numbered by element in the order of the structure's list, and are given only where an element's atoms differ by 0.05 e or more.", "A Bader charge is not an oxidation state: in a salt it's usually smaller, and in an alloy it also counts how the atoms share the space.", "Our own script averages the atoms' charges, and gives any maximum of the density on a bond between two like atoms of a non-metal or metalloid to those atoms.", "The remaining notes are on the crystal's structure and ground state.", "Without a U, the gap in r²SCAN+rVV10 of a compound with moments on an open d shell can be several times too narrow.", "r²SCAN+rVV10 can choose the wrong magnetic order, or give one to a crystal that really has none."], "caution": "The crystal's structure or ground state is in some doubt; see the notes after the results.", "structure": {"cell": {"a": 6.88, "b": 6.951, "c": 6.731, "alpha": 68.05, "beta": 59.77, "gamma": 74.29}, "sites": [["Rb", "1a", 0, 0, 0], ["Ru", "1a", 0.3029, 0.3166, 0.1737], ["Br", "1a", 0.5485, 0.8231, 0.6122], ["Cl", "1a", 0.0086, 0.1231, 0.4734], ["Cl", "1a", 0.1104, 0.4587, 0.946], ["Cl", "1a", 0.1688, 0.5872, 0.338], ["Cl", "1a", 0.4799, 0.0363, 0.0226], ["Cl", "1a", 0.5107, 0.1947, 0.4059], ["Cl", "1a", 0.627, 0.4875, 0.8544]], "relaxed_in": "r²SCAN+rVV10", "starting_structure": "a calculated one from the Alexandria database"}, "values": {"mean_charges_e": {"Rb": 0.88, "Ru": 1.41, "Br": 0.14, "Cl": -0.41}, "charges_of_unlike_sites_e": {"Cl1": -0.47, "Cl2": -0.46, "Cl3": -0.42, "Cl4": -0.45, "Cl5": -0.34, "Cl6": -0.29}, "mean_basin_volumes_Å3": {"Rb": 27.2, "Ru": 12.5, "Br": 31.6, "Cl": 29.1}}, "ground_state": {"method": "r²SCAN+rVV10", "program": "our DFT code", "energy_above_hull_meV_per_atom": 55, "magnetic_order": "antiferromagnetic"}, "notes_on_the_results": {"notes": ["The basins leave out 4% of the cell, where the density is under 0.001 electrons per bohr³.", "The remaining notes are on the crystal's structure and ground state.", "The crystal's relaxation moved far from the starting structure.", "The ground state leaves out spin–orbit coupling, which is strong on Ru, and can change or remove the moments, and with them the order and any gap."]}, "run_times": {"this_property": ["Our DFT code, r²SCAN+rVV10 single point with Bader charges (18 atoms, 90 k-points, spin-polarised): 1.7 min on 16 vCPUs (Intel Xeon)."]}}